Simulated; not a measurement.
{"material": "Pa-3 PdSb₂(111) on P-31m Ta₂N(0001)", "family": "joints between two conductors", "design": {"substrate": "Ta2N", "film": "PdSb2", "fit": 1}, "method": "One abrupt interface between two stoichiometric slabs in vacuum, at 0 K, with the film strained to the substrate. Indices are on the axes of each space group's standard setting. Each crystal was relaxed beforehand in r²SCAN+rVV10 in VASP. The learned potential PET-MAD ranked its faces and endings, and with D3 chose the arrangement, and but for magnetic metals and some other magnets set the film's thinning and inner displacements and each slab's far face, which DFT holds as they are. r²SCAN+rVV10 in our DFT code (PAW, 480 eV, dipole correction) relaxed up to 6 Å on each side of the interface, and the same atoms of each slab alone, for up to three pairs of endings. The values are those of the pair with the highest work of separation less the cost of its two cuts, which is the potential's less what the bare slabs gain in DFT. That pair's bare film is then compared, by its shape, with a table, made once beforehand, of the substrates that this library's calculations relaxed for the same cut of its face. Here the most like of them lies clearly above the lowest in a cell that tiles this one, of those with no more paired anions. So the film is also started from that lowest slab, strained to fit, and relaxed and run in the same way as the search's. It ends 0.26 J/m² lower, so the work of separation, the film's bare levels and the contact potential are that film's.", "check_against_measurements": {"summary": "The works were compared with published values for 30 pairs. The 6 pairs of solid elements, whose values rest on estimated surface energies, were 0.27 J/m² off (root mean square), but the 24 of a metal on a carbide, nitride or boride, mostly measured as liquid drops and then raised by 28% (the median by which the solid metals' calculated surface energies exceed their liquids' measured surface tensions), were 1.3 J/m² too high on average, and their differences hardly beat predicting none (1.15 against 1.26 J/m²). The work functions of 41 faces, nearly all of elements, were 0.31 eV off, and 0.11 eV too low on average. Works between other compounds, and the distance, are unchecked. About a fifth of the library was added after this comparison: most of its magnets, ordered alloys and semimetals, every crystal of over 24 atoms, and those with Pr, Nd or a noble gas.", "properties": {"work of separation": {"bar": "missed, with an error in a change of 1.18 J/m², against a bar of 0.45 and 1.44 for predicting no change", "least_change_taken_as_resolved": "1.45 J/m²"}, "contact potential": {"bar": "missed, with an error in a change of 0.41 eV, against a bar of 0.30 and 0.82 for predicting no change", "least_change_taken_as_resolved": "0.45 eV"}}}, "warnings": ["Nothing tests how far the two crystals would react in time, or whether this interface could be grown. Other faces, endings or oxygen contents can give very different values."], "caution": "Some of these results are doubtful; see the notes after them.", "substrate": {"formula": "Ta2N", "space_group": "P-31m", "lattice_lengths_A": [5.279, 5.279, 4.923], "face": "(0001)", "cells_in_the_ending": 1, "outer_planes_before_relaxing": "Ta₃, N at 1.2 Å, Ta₃ at 2.4 Å", "on_the_relaxed_bare_face": "each element's outermost atom lies at a depth of 0.0 Å for Ta and 1.1 Å for N", "bare_work_function_eV": 4.92}, "film": {"formula": "PdSb2", "space_group": "Pa-3", "lattice_lengths_A": [6.495, 6.495, 6.495], "face": "(111)", "cells_in_the_ending": 1, "outer_planes_before_relaxing": "Sb, Pd₄ at 0.5 Å, Sb at 0.9 Å, Sb₃ at 1.9 Å", "on_the_relaxed_bare_face": "each element's outermost atom lies at a depth of 0.0 Å for Sb and 1.2 Å for Pd", "note": "The lattice lengths are the unstrained crystal's, and the bare levels the strained film's.", "bare_work_function_eV": 4.67}, "fit": "1 cell of PdSb₂(111) on 3 of Ta₂N(0001), with [1-10] along [1-100], in 72.4 Å² and 129 atoms; the film is strained by −0.4% and −0.4% in the plane and +0.6% along its normal", "values": {"work_of_separation_J_per_m2": 3.02, "shortest_distance_across_A": 2.54, "contact_potential_eV": -0.25}, "standard_errors": {}, "definitions": {"work_of_separation_J_per_m2": "The energy to part the interface into two relaxed slabs, with the film still strained.", "shortest_distance_across_A": "The shortest distance between an atom of the substrate and one of the film.", "contact_potential_eV": "The film's work function less the substrate's, on the bare faces that join."}, "search": ["the learned potential PET-MAD, with D3's dispersion, relaxed 120 placings of 9 pairs of endings, and has a work of separation of 3.69 J/m² for this one, against its own bare slabs", "Ta₂N ends, before relaxing and in one cell of its face, in Ta₃, N at 1.2 Å, Ta₃ at 2.4 Å", "PdSb₂ ends, before relaxing and in one cell of its face, in Sb, Pd₄ at 0.5 Å, Sb at 0.9 Å, Sb₃ at 1.9 Å"], "other_endings": ["with PdSb₂ ending in Pd₄, Sb at 0.5 Å, Sb₃ at 1.4 Å, Sb₃ at 2.3 Å, the search's own cells rank 0.15 J/m² behind in the same DFT, and that pair was taken no further", "with PdSb₂ ending in Sb₃, Sb₃ at 0.9 Å, Sb at 1.9 Å, Pd₄ at 2.3 Å, the search's own cells rank 0.31 J/m² behind in the same DFT, and that pair was taken no further"], "bonding": "shortest distance across 2.54 Å (Pd–Ta, the film's atom first); contacts within 1.17 times their covalent radii and 0.7 Å of both atoms' shortest: Pd–Ta 15.2 per nm² at 2.54–3.32 Å, Sb–Ta 11.0 per nm² at 2.78–3.44 Å", "structure": {"cell_A": [[0.0, 9.144, 0.0], [-7.919, -4.572, 0.0], [0.0, 0.0, 43.2]], "symbols": "N N Ta Ta Ta N Ta Ta Ta N N Ta Ta Ta N Ta Ta Ta N N Ta Ta Ta N Ta Ta Ta N N Ta Ta Ta N Ta Ta Ta N N Ta Ta Ta N Ta Ta Ta N N Ta Ta Ta N Ta Ta Ta N N Ta Ta Ta N Ta Ta Ta N N Ta Ta Ta N Ta Ta Ta N N Ta Ta Ta N Ta Ta Ta Sb Sb Sb Sb Sb Sb Sb Pd Pd Pd Pd Sb Sb Sb Sb Sb Sb Sb Sb Pd Pd Pd Pd Sb Sb Sb Sb Sb Sb Sb Sb Pd Pd Pd Pd Sb Sb Sb Sb Sb Sb Sb Sb Pd Pd Pd Pd Sb", "substrate_atoms": 81, "positions_from_the_learned_potential_A": [[-2.64, 1.53, 7.12], [-5.28, 3.05, 7.12], [-6.12, 4.57, 8.06], [-6.18, 1.56, 8.07], [-3.54, 3.02, 8.06], [-5.28, 0.0, 9.3], [-4.4, 4.57, 10.48], [-7.04, 3.04, 10.48], [-4.4, 1.53, 10.48], [-2.64, 1.53, 11.72], [-5.28, 3.05, 11.72], [-6.16, 4.57, 12.97], [-6.16, 1.52, 12.97], [-3.52, 3.05, 12.97], [-5.28, 0.0, 14.19], [-4.4, 4.59, 15.4], [-7.04, 3.05, 15.38], [-4.39, 1.52, 15.39], [-2.64, 1.52, 16.63], [-5.28, 3.05, 16.61], [-6.12, 4.5, 17.99], [-6.16, 1.49, 17.82], [-3.51, 3.09, 17.83], [-5.31, 0.02, 19.14], [-4.39, 4.64, 20.33], [-7.11, 3.19, 20.62], [-4.62, 1.81, 20.09], [-5.28, -3.05, 7.12], [-7.92, -1.53, 7.12], [-0.84, 4.57, 8.06], [-0.9, 1.56, 8.07], [-6.18, -1.55, 8.06], [-7.92, -4.57, 9.3], [-7.04, -0.0, 10.48], [-1.76, 3.04, 10.48], [-7.04, -3.05, 10.48], [-5.28, -3.05, 11.72], [-0.0, 3.05, 11.72], [-0.88, 4.57, 12.97], [-0.88, 1.52, 12.97], [-6.16, -1.52, 12.97], [0.0, 0.0, 14.19], [-7.03, -0.01, 15.39], [-1.75, 3.05, 15.39], [-7.02, -3.06, 15.41], [-5.29, 6.08, 16.69], [-7.9, -1.52, 16.65], [-0.88, 4.58, 17.9], [-0.85, 1.5, 17.83], [-6.15, -1.52, 17.94], [-7.89, 4.57, 19.11], [-7.16, 0.06, 20.33], [-1.83, 2.94, 20.16], [-7.16, -2.89, 20.26], [-7.92, 1.53, 7.12], [-2.64, 7.62, 7.12], [-3.48, 0.0, 8.06], [-3.54, 6.13, 8.07], [-0.9, 7.59, 8.06], [-2.64, 4.58, 9.3], [-1.76, -0.0, 10.48], [-4.4, -1.53, 10.48], [-1.76, 6.1, 10.48], [-7.92, 1.53, 11.72], [-2.64, -1.52, 11.72], [-3.52, 0.0, 12.97], [-3.52, 6.1, 12.97], [-0.88, 7.62, 12.97], [-2.64, 4.57, 14.19], [-1.75, -0.01, 15.4], [-4.4, -1.53, 15.41], [-1.77, 6.09, 15.4], [-0.02, 6.09, 16.62], [-2.63, -1.52, 16.66], [-3.54, -0.0, 17.91], [-3.52, 6.12, 17.91], [-0.85, 7.61, 17.9], [-2.65, 4.62, 19.08], [-1.82, -0.04, 20.12], [-4.44, -1.4, 20.51], [-1.76, 6.11, 20.36], [-2.83, 7.14, 36.08], [-0.25, 2.88, 36.08], [-5.78, 2.67, 36.08], [-5.51, -1.16, 35.0], [-7.57, 4.71, 34.99], [-3.7, 4.57, 35.0], [-0.31, 5.75, 34.58], [-5.59, 5.75, 33.5], [-1.57, 3.45, 33.76], [-5.61, 1.24, 33.76], [-1.67, 7.99, 33.76], [-2.95, 1.18, 33.3], [-5.61, 3.42, 32.25], [-3.56, 6.9, 32.25], [-7.6, -2.22, 32.25], [-0.38, 8.01, 31.37], [-2.24, 4.56, 31.37], [-6.24, 0.1, 31.38], [-2.95, 1.18, 30.41], [-0.31, 5.75, 29.95], [-4.27, -1.11, 29.95], [-0.31, 1.18, 29.95], [-4.27, 3.46, 29.94], [-5.59, 5.75, 29.48], [-0.29, 3.47, 28.53], [-6.26, 2.33, 28.53], [-2.3, 6.88, 28.53], [-2.97, 3.46, 27.59], [-4.92, 0.02, 27.59], [-0.96, 0.06, 27.59], [-5.61, 5.75, 26.65], [-2.95, 1.19, 26.2], [-6.92, 3.47, 26.18], [-2.96, 5.74, 26.19], [-6.91, -1.1, 26.16], [-0.32, 5.76, 25.76], [-2.98, -1.14, 24.85], [-0.98, 2.38, 24.79], [-4.96, 2.29, 24.81], [-5.59, -1.24, 23.72], [-7.58, 4.59, 23.78], [-3.73, 4.67, 23.81], [-0.21, 5.91, 22.85], [-5.7, 5.67, 22.36], [-1.62, 3.76, 22.58], [-5.58, 1.06, 22.49], [-1.71, 8.03, 22.53], [-2.93, 1.31, 22.32]], "relaxed_positions_A": [[-2.64, 1.53, 7.12], [-5.28, 3.05, 7.12], [-6.12, 4.57, 8.06], [-6.18, 1.56, 8.07], [-3.54, 3.02, 8.06], [-5.28, 0.0, 9.3], [-4.4, 4.57, 10.48], [-7.04, 3.04, 10.48], [-4.4, 1.53, 10.48], [-2.64, 1.53, 11.72], [-5.28, 3.05, 11.72], [-6.16, 4.57, 12.97], [-6.16, 1.52, 12.97], [-3.52, 3.05, 12.97], [-5.28, 0.0, 14.19], [-4.39, 4.57, 15.4], [-7.04, 3.04, 15.38], [-4.39, 1.52, 15.39], [-2.64, 1.51, 16.63], [-5.28, 3.05, 16.63], [-6.13, 4.53, 17.96], [-6.16, 1.51, 17.84], [-3.49, 3.07, 17.82], [-5.3, 0.02, 19.13], [-4.43, 4.67, 20.25], [-7.06, 3.17, 20.6], [-4.58, 1.82, 20.1], [-5.28, -3.05, 7.12], [-7.92, -1.53, 7.12], [-0.84, 4.57, 8.06], [-0.9, 1.56, 8.07], [-6.18, -1.55, 8.06], [-7.92, -4.57, 9.3], [-7.04, -0.0, 10.48], [-1.76, 3.04, 10.48], [-7.04, -3.05, 10.48], [-5.28, -3.05, 11.72], [-0.0, 3.05, 11.72], [-0.88, 4.57, 12.97], [-0.88, 1.52, 12.97], [-6.16, -1.52, 12.97], [0.0, 0.0, 14.19], [-7.03, -0.02, 15.4], [-1.75, 3.04, 15.38], [-7.01, -3.06, 15.4], [-5.29, 6.08, 16.66], [-7.9, -1.52, 16.64], [-0.87, 4.56, 17.89], [-0.85, 1.51, 17.83], [-6.14, -1.53, 17.93], [-7.89, 4.58, 19.12], [-7.14, 0.07, 20.32], [-1.83, 3.02, 20.24], [-7.18, -2.84, 20.23], [-7.92, 1.53, 7.12], [-2.64, 7.62, 7.12], [-3.48, 0.0, 8.06], [-3.54, 6.13, 8.07], [-0.9, 7.59, 8.06], [-2.64, 4.58, 9.3], [-1.76, -0.0, 10.48], [-4.4, -1.53, 10.48], [-1.76, 6.1, 10.48], [-7.92, 1.53, 11.72], [-2.64, -1.52, 11.72], [-3.52, 0.0, 12.97], [-3.52, 6.1, 12.97], [-0.88, 7.62, 12.97], [-2.64, 4.57, 14.19], [-1.74, -0.02, 15.41], [-4.39, -1.53, 15.4], [-1.75, 6.1, 15.4], [-0.01, 6.09, 16.63], [-2.62, -1.51, 16.66], [-3.53, -0.0, 17.9], [-3.51, 6.11, 17.87], [-0.85, 7.59, 17.93], [-2.64, 4.6, 19.05], [-1.83, 0.01, 20.15], [-4.44, -1.37, 20.54], [-1.8, 6.15, 20.33], [-2.86, 7.09, 36.1], [-0.28, 2.83, 36.1], [-5.8, 2.62, 36.09], [-5.54, -1.21, 35.01], [-7.59, 4.66, 35.01], [-3.72, 4.51, 35.02], [-0.34, 5.7, 34.59], [-5.61, 5.7, 33.52], [-1.59, 3.4, 33.77], [-5.63, 1.19, 33.77], [-1.7, 7.94, 33.78], [-2.97, 1.13, 33.32], [-5.63, 3.37, 32.26], [-3.59, 6.85, 32.26], [-7.63, -2.27, 32.26], [-0.4, 7.96, 31.39], [-2.26, 4.51, 31.39], [-6.26, 0.05, 31.39], [-2.98, 1.13, 30.42], [-0.34, 5.7, 29.96], [-4.3, -1.16, 29.96], [-0.34, 1.13, 29.96], [-4.3, 3.41, 29.96], [-5.62, 5.7, 29.5], [-0.32, 3.42, 28.55], [-6.29, 2.28, 28.55], [-2.32, 6.83, 28.55], [-3.0, 3.41, 27.6], [-4.94, -0.04, 27.6], [-0.99, 0.01, 27.6], [-5.62, 5.71, 26.66], [-2.99, 1.12, 26.23], [-6.95, 3.43, 26.19], [-2.99, 5.7, 26.2], [-6.94, -1.15, 26.19], [-0.35, 5.7, 25.7], [-3.03, -1.18, 24.84], [-0.98, 2.24, 24.85], [-4.94, 2.29, 24.82], [-5.64, -1.24, 23.73], [-7.53, 4.51, 23.73], [-3.68, 4.65, 23.8], [-0.22, 5.94, 22.76], [-5.69, 5.68, 22.29], [-1.52, 3.69, 22.67], [-5.58, 1.07, 22.48], [-1.76, 8.03, 22.49], [-2.94, 1.3, 22.35]], "largest_force_eV_per_A": 0.065}, "notes_on_the_results": {"warnings": ["Alone, the slab of PdSb₂ has rearranged, moving an atom of Sb by 2.0 Å. Its bare levels are that slab's, and the work is measured against it.", "The joined cell is the search's own, and wasn't started again from the lower bare film, so it may not be the lowest. A lower one would have a higher work, and could have another line-up and dipole.", "The comparison with measurements had each search's own bare slabs and joined cell, so it doesn't test a work that is found this way."]}, "run_times": ["structure search with the learned potential PET-MAD and D3 (129 atoms): 511 s on 16 vCPUs (AMD EPYC).", "r²SCAN+rVV10 relaxation of a slab in our DFT code, 7 runs (48 to 129 atoms): 38 to 458 s each on 16 vCPUs (AMD EPYC, Intel Xeon).", "r²SCAN+rVV10 single point of a slab in our DFT code, 7 runs (48 to 129 atoms): 62 to 457 s each on 16 vCPUs (AMD EPYC, Intel Xeon).", "r²SCAN+rVV10 relaxation of the film that starts from the table's slab in our DFT code (48 atoms): 86 s on 16 vCPUs (Intel Xeon).", "r²SCAN+rVV10 single point of the film that starts from the table's slab in our DFT code (48 atoms): 211 s on 16 vCPUs (Intel Xeon)."]}